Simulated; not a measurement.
{"formula": "UPtAl", "space_group": "P-62m", "property": "surface energy and work function", "of": {"face": "(0 0 0 1)", "terminations": ["Pt2Al3, with U3Pt at 2.06 Å beneath it as cut", "U3Pt, with Pt2Al3 at 2.06 Å beneath it as cut"]}, "method": {"name": "r²SCAN on a slab", "program": "dft", "known_error": "In our r²SCAN tests on four faces of Fe and Ni, work functions were 0.25 to 1.0 eV too low, and Fe's mean surface energy matched measurement; other magnets' are untested."}, "notes": ["The slab was started in the crystal's magnetic order, and no other was tried at the face.", "Its f electrons can settle in other orbitals than the crystal's, which isn't checked directly. In our tests that moved a metal's surface energy by about 0.1 J/m², and made an oxide's far too high.", "The surface stress is rough: in our test on one face of a metal, it went from 0.8 to 1.9 N/m with the mesh and the thickness.", "The moments are sizes, for each element's outermost atoms, however deep those lie. Each is within a sphere whose radius is about 0.4 of its atom's shortest bond, so a change in that bond at the face changes the value by that alone.", "The slab's two sides differ, so its energy and stress are their means, and any pair of numbers is in the order of the terminations.", "The slab is bare and stoichiometric. A learned potential (PET-OMat) chose its cut and starting positions, from which r²SCAN relaxed it, with its middle held. A reconstruction may have been missed, and no other thickness was tried.", "The values leave out spin–orbit coupling.", "The remaining notes are on the crystal's structure and ground state.", "A partly filled 5f shell has several states in r²SCAN, and a calculation can end in one that is up to 0.1 eV per atom above the lowest, with another gap and another ranking of the magnetic orders. In our tests, r²SCAN's volumes for metals with moments on uranium ran from 4% too small to 7% too large.", "DFT can miss strong correlation in the 5f bands of uranium, so the real states at the Fermi level may be quite different.", "r²SCAN can give a metal moments that are too large, or that the real one lacks, and can choose the wrong order."], "caution": "The crystal's structure or ground state is in some doubt; see the notes after the results.", "structure": {"cell": {"a": 7.077, "c": 4.129}, "sites": [["U", "3f", 0.4297, 0, 0], ["Pt", "1a", 0, 0, 0], ["Pt", "2d", "1/3", "2/3", 0.5], ["Al", "3g", 0.7676, 0, 0.5]], "relaxed_in": "r²SCAN", "starting_structure": "a calculated one from the Materials Project", "slab": {"atoms": 54, "thickness_A": 12.4, "surface_cell": {"a": 7.11, "b": 12.21, "gamma": 90.0}}}, "values": {"mean_surface_energy_J_per_m2": 1.73, "work_function_eV": [4.69, 3.18], "mean_tensile_surface_stress_averaged_over_directions_N_per_m": 2.0, "outer_atoms_move_out_from_slab_middle_A": [{"Pt": -0.15, "Al": 0.05}, {"U": -0.04, "Pt": -0.18}], "moment_within_spheres_of_topmost_atoms_μB": [{"U": 2.06}, {"U": 2.55}], "their_moment_within_spheres_in_the_crystal_μB": [{"U": 2.15}, {"U": 2.15}]}, "ground_state": {"method": "r²SCAN", "program": "dft", "energy_above_hull_meV_per_atom": 0, "magnetic_order": "antiferromagnetic"}, "notes_on_the_results": {"notes": ["The cut breaks 20.8 U–Al (3.16 to 3.35 Å), 13.8 U–Pt (2.94 to 2.95 Å) and 6.9 Pt–Al (2.63 to 2.64 Å) bonds per nm², for the two new faces together.", "The remaining notes are on the crystal's structure and ground state.", "The ground state's moments on uranium are the spins alone, without the orbital moments that spin–orbit coupling brings. The real moments on uranium, and their order, may be quite different, and in many such metals they vanish.", "In its magnetic order, a distortion strains the crystal by up to 0.4% and shifts atoms by up to 0.03 Å, which is averaged out in the structure that is given."]}, "run_times": {"this_property": ["The learned potential PET-OMat, first guess at the structure, which DFT may not use (18 atoms): 8 s on 4 vCPUs (Intel Xeon).", "The learned potential PET-OMat, screening and relaxations of candidate slabs, 4 runs: from 25 s (at most 96 atoms, 1 face) to 1.8 min (at most 96 atoms, 9 faces) on 16 vCPUs (Intel Xeon), summing to 4.1 min.", "r²SCAN relaxation in a fixed cell, 3 runs (spin-polarised, cell with vacuum, 6 steps): from 5.4 min (36 atoms, 25 k-points) to 12 min (54 atoms, 18 k-points) on 16 vCPUs (Intel Xeon), summing to 25 min.", "r²SCAN single point, 6 runs (spin-polarised): from 1.9 min (18 atoms, 539 k-points) to 18 min (54 atoms, 40 k-points, cell with vacuum) on 16 vCPUs, summing to 41 min.", "Together these used 19 vCPU-hours.", "These runs were for 3 cuts of its faces together."]}}